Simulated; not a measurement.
{"formula": "BaMoSbO6", "space_group": "P312", "property": "lattice thermal conductivity", "of": {"temperature_K": 600}, "method": {"name": "the phonons' Boltzmann equation with three-phonon, four-phonon and isotope scattering but none by spins, and wave-like tunnelling between branches, on forces from r²SCAN+U", "program": "The DFT code, phono3py 4.13 and FourPhonon 1.3, with our own scripts for the force constants", "known_error": "In our test of r²SCAN near 300 K on 7 crystals with such strongly damped phonons, it was typically a factor of 1.4 from the measured value, and mostly too low. None of those was a metal or a magnet, or held hydrogen."}, "notes": ["The crystal is taken as perfectly ordered, and any mixing of its elements on one kind of site, as in a solid solution, would usually lower the conductivity, and greatly if their masses differ widely.", "The conductivity is a mean over directions, for the perfect lattice as it is at 0 K, whether or not that survives to this temperature.", "The force constants were fitted to the forces in 78 randomly displaced supercells, with Born charges found by perturbation theory with PBEsol+U, on the crystal as relaxed in that, with a U of 4.38 eV on Mo.", "The strongest bonds set the cubic forces' share, which says little of a loosely held atom.", "The carriers' medians are weighted by the heat that each mode carries, and that of the free path needn't be the product of the other two. These medians follow whichever modes still carry the heat, so more scattering can raise them.", "The carriers' speed along a direction is only its part that way, and the figures that name no direction are of the mean.", "Branches are counted from the lowest at each wavevector.", "The phonons' mesh has 1,089 wavevectors, and a listed mode's share of the heat is that of all its equivalent wavevectors together. The modes nearest Γ also stand for the longer waves that the mesh misses, so their shares, and those of the lowest frequencies, depend on the mesh.", "Tunnelling between branches is in the conductivity, and is left out of the shares of the heat and of the medians.", "The heat capacity and the diffusivity too are the vibrations' alone.", "Wavevectors q are in the reciprocal axes of the conventional cell.", "The values leave out spin–orbit coupling.", "The remaining notes are on the crystal's structure and ground state.", "The gap in r²SCAN+U may be too narrow, but a U on Mo or W can also open a gap in a crystal that is really a metal.", "r²SCAN+U can choose the wrong magnetic order, or give one to a crystal that really has none.", "A U can give moments to a compound with one d electron that really has none, as it does the metal SrVO₃, and VO₂, whose ions really pair."], "caution": "Some of these results are doubtful; see the notes after them.", "structure": {"cell": {"a": 5.363, "c": 5.655}, "sites": [["Ba", "1a", 0, 0, 0], ["Mo", "1d", "1/3", "2/3", 0.5], ["Sb", "1f", "2/3", "1/3", 0.5], ["O", "6l", 0.0018, 0.4016, 0.6978]], "relaxed_in": "r²SCAN+U (U = 2.7 eV on Mo)", "starting_structure": "a calculated one from the Alexandria database"}, "values": {"conductivity_W_per_m_K": 1.9, "conductivity_by_axis_W_per_m_K": {"a": 2.3, "b": 2.3, "c": 1.1}, "isotopically_pure_conductivity_W_per_m_K": 1.9, "conductivity_in_100_nm_grains_W_per_m_K": 1.7, "conductivity_by_axis_within_one_100_nm_grain_W_per_m_K": {"a": 2.1, "b": 2.1, "c": 0.93}, "frequency_below_which_heat_is_carried_in_100_nm_grains_cm-1": {"50%": 59, "90%": 283}, "percent_of_heat_by_the_lowest_three_branches_in_100_nm_grains": 66, "lattice_thermal_diffusivity_mm2_per_s": 0.76, "isochoric_heat_capacity_MJ_per_m3_K": 2.45, "heat_carriers": {"median_free_path_nm": 6.4, "median_speed_km_per_s": 2.5, "median_lifetime_ps": 2.9, "percent_of_heat_capacity_that_carries_half_the_heat": 2.0}, "heat_carriers_along_the_best_direction": {"median_speed_km_per_s": 2.0, "median_lifetime_ps": 2.7, "percent_of_heat_capacity_that_carries_half_the_heat": 1.3}, "heat_carriers_along_the_worst_direction": {"median_speed_km_per_s": 1.7, "median_lifetime_ps": 4.3, "percent_of_heat_capacity_that_carries_half_the_heat": 0.41}, "frequency_below_which_heat_is_carried_cm-1": {"50%": 54, "90%": 266}, "percent_of_heat_by_frequency_cm-1": {"0 to 50": 45, "50 to 100": 30, "100 to 150": 9, "150 to 200": 3, "200 to 250": 2, "250 to 300": 4, "300 to 350": 2, "350 to 400": 0, "400 to 450": 0, "450 to 500": 1, "over 500": 4}, "percent_of_heat_by_branch": {"1": 22, "2": 20, "3": 28, "4": 3, "5": 2, "6": 4, "7 to 27": 21}, "modes_that_carry_the_most_heat": [{"branch": 3, "at": "q = (1/11, 0, 0)", "equivalent_wavevectors": 6, "frequency_cm-1": 40, "speed_km_per_s": 6.0, "lifetime_ps": 11, "percent_of_heat": 7.8}, {"branch": 3, "at": "q = (1/11, 0, 1/9)", "equivalent_wavevectors": 12, "frequency_cm-1": 46, "speed_km_per_s": 5.3, "lifetime_ps": 4.9, "percent_of_heat": 4.8}, {"branch": 3, "at": "q = (0, 0, 1/9)", "equivalent_wavevectors": 2, "frequency_cm-1": 27, "speed_km_per_s": 4.0, "lifetime_ps": 29, "percent_of_heat": 3.4}, {"branch": 2, "at": "q = (1/11, 0, 1/9)", "equivalent_wavevectors": 12, "frequency_cm-1": 26, "speed_km_per_s": 2.7, "lifetime_ps": 13, "percent_of_heat": 3.3}, {"branch": 1, "at": "q = (1/11, 0, 1/9)", "equivalent_wavevectors": 12, "frequency_cm-1": 23, "speed_km_per_s": 3.0, "lifetime_ps": 7.5, "percent_of_heat": 2.4}, {"branch": 3, "at": "q = (1/11, 1/11, 0)", "equivalent_wavevectors": 6, "frequency_cm-1": 66, "speed_km_per_s": 4.4, "lifetime_ps": 4.8, "percent_of_heat": 1.4}, {"branch": 1, "at": "q = (1/11, 0, 0)", "equivalent_wavevectors": 6, "frequency_cm-1": 12, "speed_km_per_s": 1.7, "lifetime_ps": 19, "percent_of_heat": 1.1}, {"branch": 3, "at": "q = (1/11, 0, 2/9)", "equivalent_wavevectors": 12, "frequency_cm-1": 59, "speed_km_per_s": 3.7, "lifetime_ps": 2.9, "percent_of_heat": 1.1}], "heat_capacity_weighted_anharmonic_linewidth_percent_of_frequency": 5.6, "cubic_forces_at_classical_thermal_displacements_percent_of_harmonic": 21, "four_phonon_percent_of_heat_carrying_phonons_scattering": 12, "tunnelling_percent_of_conductivity": 23}, "ground_state": {"method": "r²SCAN+U", "program": "dft", "energy_above_hull_meV_per_atom": 70, "magnetic_order": "antiferromagnetic"}, "notes_on_the_results": {"notes": ["The forces are those of the antiferromagnetic state that was calculated, at 0 K. Its spins or orbitals then have less symmetry than the crystal, so the fit averages the force constants over their domains, and misses the harmonic forces by 1.7%. Heat that the spins carry is left out, and so is their scattering of phonons. That scattering would lower the lattice's part, above all where the spins are disordered. In our test at 300 K, MnF₂, MnO and MnTe, and NiO and Fe₂O₃ with a U, came out at 0.7 to 1.4 times their measured conductivities, but Cr₂O₃ at 3.4 times.", "The conductivity would be 11% higher without four-phonon scattering, and unchanged in the relaxation-time approximation.", "Our own correction for the longest sound waves, which phono3py's mesh samples poorly, gives 8% of the conductivity.", "The grains' walls are taken to scatter every phonon. The conductivity in grains includes 0.43 W/(m K) of tunnelling, which was calculated again with the walls' scattering added to the modes' widths. The values by axis within one grain include tunnelling.", "Tunnelling isn't calculated again for the mean values without four-phonon scattering and with one isotope of each element, but is held at 0.43 W/(m K).", "By the fitted force constants, the lowest optical mode at Γ is 86 cm⁻¹, moving the atoms mostly perpendicular to c, with 69% of its kinetic energy on Ba, 12% on Sb and 10% on O; and the lowest mode of the waves that double the cell, at L, is 29 cm⁻¹, moving the atoms mostly perpendicular to c, with 51% of its kinetic energy on Ba, 20% on O, 16% on Sb and 13% on Mo. Under 40 cm⁻¹ the fit can be off by tens of cm⁻¹, and can hide a weak instability. A mode can be low because its atoms are heavy, so these shares needn't show which atom is held most loosely.", "At 600 K its phonons are strongly damped. Heat then also shifts their frequencies, which is left out, and can change the value by a third or more.", "A separate calculation of its harmonic spectrum, by frozen waves, found no imaginary mode at its own wavevectors."]}, "run_times": {"this_property": ["Drawing of randomly displaced supercells: 2 s on 4 vCPUs (AMD EPYC).", "r²SCAN+U single point, 82 runs (spin-polarised): from 14 s (54 atoms, 6 k-points) to 2.1 min (90 atoms, 18 k-points) on 16 vCPUs, summing to 62 min.", "PBEsol+U single point, 4 runs (18 atoms, spin-polarised): from 9 s (24 k-points, light settings) to 18 s (36 k-points) on 4 vCPUs (AMD EPYC), summing to 52 s.", "PBEsol+U single point (18 atoms, 147 k-points, spin-polarised): 15 s on 16 vCPUs (AMD EPYC).", "PBEsol+U search for the lowest filling of the orbitals, 2 runs (18 atoms, 12 k-points, spin-polarised, light settings): 8 to 43 s each on 4 vCPUs (AMD EPYC).", "PBEsol+U relaxation (18 atoms, 36 k-points, spin-polarised, 5 steps): 11 s on 16 vCPUs (AMD EPYC).", "PBEsol+U single point with band energies, 3 runs (18 atoms, 147 k-points, spin-polarised): from 23 s (bands at 34 k-points) to 40 s (bands at 110 k-points) on 16 vCPUs (AMD EPYC), summing to 92 s.", "PBEsol+U DFPT permittivity and Born charges with their ground state (18 atoms, 72 k-points, further k-points of its own for the field's response, spin-polarised): 38 s on 16 vCPUs (AMD EPYC).", "phono3py and FourPhonon, phonon Boltzmann transport with three-phonon scattering and randomly sampled four-phonon processes, after a fit of force constants to given forces (9 atoms, 1,089 three-phonon q-points): 3.5 min on 16 vCPUs (AMD EPYC).", "Together these used 18 vCPU-hours."]}}